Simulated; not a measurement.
{"reaction": "SnHMe3 → SnHMe2 + Me", "what": "Loss of Me from hydridotrimethyltin as a radical, in the gas", "ligands": {"Me": "methyl"}, "about": "Each species is calculated as one uncharged molecule in vacuum, in its lowest form found, whatever its form in a real solid, liquid or vapour. Molecules are chosen to fill series, and some have never been made.", "series": ["Loss of Me from MHMe3 as a radical, in the gas", "Loss of X from SnHX3 as a radical, in the gas", "Loss of Me from SnMe3Z as a radical, in the gas", "Loss of Me from SnMeₙH₄₋ₙ as a radical, in the gas"], "method": {"program": "The DFT code, in Gaussian basis sets, with all electrons and scalar relativity (X2C).", "structures": "Shapes, conformers and spins were searched with the learned potential OrbMol-v2. The lowest few of each spin were then relaxed in PBE0-D3(BJ), which also gave the harmonic vibrations. That used x2c-TZVPPall on C and H, and the energies' basis on other atoms.", "energies": "Single points on those structures, each with a search for lower electronic states, in x2c-TZVPPall (quadruple zeta from K on) with added diffuse functions, and with no counterpoise correction. Open shells are unrestricted, and so is a singlet where that lowers it. Each species has the spin that is lowest in ωB97M-V, which is the main method. ωB97M(2) is a double hybrid.", "CCSD(T)": "On restricted Hartree–Fock orbitals, in x2c-TZVPPall, plus MP2's change on going to x2c-QZVPPall with added diffuse functions. Hf to Hg instead have cc-pwCVTZ-PP and cc-pwCVQZ-PP, with core potentials. The valence is correlated, with any shells just under it, and the rest is frozen. It isn't extrapolated to a complete basis.", "thermal_terms": "An ideal gas at 1 bar, of rigid rotors with PBE0-D3(BJ)'s unscaled harmonic vibrations. The entropy of modes under about 100 cm⁻¹ is damped by Grimme's formula. Only one conformer counts, so entropies and free energies of floppy molecules are rough. All the methods share these terms, and the spin–orbit shift.", "charges_and_bond_orders": "Intrinsic charges and spin populations come from the DFT code's own form of intrinsic atomic orbitals, and bond orders are Wiberg–Mayer indices in similar orbitals.", "spin_orbit_coupling": "Its shift is that of self-consistent two-component PBE0, in a triple-zeta basis with spin–orbit core potentials on heavy atoms. A light degenerate radical has its first-order lowering instead, and a free F, Cl or Br atom has its hydride's shift plus that lowering (an atom's from the DFT code's built-in PBE atom)."}, "check_against_measurements": "On 36 measured main-group bond enthalpies (nearly all to H, halogens or alkyls, and none of them to Ga or In), ωB97M-V is off by a mean of 10 kJ/mol (3.1%), and passes the marks that were set beforehand. Its changes between like molecules are 18% off, and 40 of the 40 clear ones have the right sign. The other methods' mean errors are PBE0-D3(BJ) 4.7% on 39, r²SCAN-D4 5.4% on 39, ωB97M(2) 3.3%, CCSD(T) 3.3% on 38. Cases that the two ωB97M functionals were probably fitted to don't count for those.", "check_of_the_search": "Of 139 random reactions that were searched again, with 2.5 times the effort and other random starts, 0 of 263 species and 2 of 32 saddles came out over 4 kJ/mol lower. The largest fall in a barrier was 41 kJ/mol (13%). The reaction enthalpies moved by a mean of 0.1 kJ/mol (0.04%). That leaves out 1 whose repeat hadn't ended.", "products_less_reactants": {"enthalpy_at_298_K_kJ_per_mol": {"ωB97M-V": 292.7, "PBE0-D3(BJ)": 283.8, "r²SCAN-D4": 265.4, "ωB97M(2)": 297.4, "CCSD(T)": 292.9}, "agreement": "The 5 values agree on its sign. They span 32 kJ/mol, or 11% of ωB97M-V's.", "its_parts_kJ_per_mol": {"ωB97M-V electronic energy": 307.8, "spin–orbit shift": -0.3, "PBE0-D3(BJ) zero-point energy": -19.2, "heating to 298 K": 4.4}, "PBE0-D3(BJ)_entropy_at_298_K_J_per_mol_K": 163, "ωB97M-V_Gibbs_energy_at_1_bar_kJ_per_mol": {"298 K": 244, "500 K": 210, "700 K": 176}, "D3(BJ)_dispersion's_part_of_PBE0's_value_kJ_per_mol": 6.3}, "the_broken_bond_in_PBE0-D3(BJ)": {"ligand": "Me", "distances_Å": {"Sn–C": 2.146}, "bond_order": 0.89, "relaxed_force_constant_N_per_m": 214, "ligand's_intrinsic_charge_e": -0.29, "ligand's_Bader_charge_e": -0.39, "electronic_energy_to_part_the_unrelaxed_fragments_kJ_per_mol": 331, "their_relaxation_afterwards_kJ_per_mol": {"the rest": -1, "the ligand": -33}}, "ceilings_on_the_rate": {"method": "A rough ceiling, as no path was searched: the equilibrium constant, times the rate at which the two products would rejoin if every collision of hard spheres 5 Å across did so, and at most kT/h. A barrier to rejoining, a change of spin or the need to line up makes the real rate lower, perhaps by powers of ten. It's the forward rate alone, in the high-pressure limit, so a small molecule at a reactor's pressure can be far slower, and a surface far faster. The rates aren't checked against measurements, and an error of 10 kJ/mol changes one 8-fold at 300 °C. The methods share their entropies, whose error can be tenfold too, and isn't in the spread.", "200 °C": {"log10_of_the_rate_per_s": {"ωB97M-V": -13.7, "PBE0-D3(BJ)": -12.7, "r²SCAN-D4": -10.7, "ωB97M(2)": -14.2, "CCSD(T)": -13.7}, "spread_across_methods_in_powers_of_ten": 3.5, "in_ωB97M-V": {"set_by": "the products' parting", "ΔH_kJ_per_mol": 293, "log10_of_the_prefactor_of_exp(−ΔH/RT)_per_s": 18.6}}, "300 °C": {"log10_of_the_rate_per_s": {"ωB97M-V": -8.0, "PBE0-D3(BJ)": -7.2, "r²SCAN-D4": -5.6, "ωB97M(2)": -8.5, "CCSD(T)": -8.1}, "spread_across_methods_in_powers_of_ten": 2.9, "in_ωB97M-V": {"set_by": "the products' parting", "ΔH_kJ_per_mol": 292, "log10_of_the_prefactor_of_exp(−ΔH/RT)_per_s": 18.6}}, "400 °C": {"log10_of_the_rate_per_s": {"ωB97M-V": -4.1, "PBE0-D3(BJ)": -3.4, "r²SCAN-D4": -2.0, "ωB97M(2)": -4.5, "CCSD(T)": -4.1}, "spread_across_methods_in_powers_of_ten": 2.5, "in_ωB97M-V": {"set_by": "the products' parting", "ΔH_kJ_per_mol": 292, "log10_of_the_prefactor_of_exp(−ΔH/RT)_per_s": 18.5}}}, "species": [{"species": "SnHMe3", "name": "hydridotrimethyltin", "formula": "C3H10Sn", "spin": "singlet", "starts_relaxed": {"by the learned potential": 16, "by DFT, until clearly higher": 1}, "in_PBE0-D3(BJ)": {"bonds_to_the_centre": [{"ligand": "H", "count": 1, "distances_Å": {"Sn–H": 1.722}, "bond_order": 0.92, "relaxed_force_constant_N_per_m": 208, "ligand's_intrinsic_charge_e": -0.17}, {"ligand": "Me", "count": 3, "distances_Å": {"Sn–C": 2.146}, "bond_order": 0.89, "relaxed_force_constant_N_per_m": 214, "ligand's_intrinsic_charge_e": -0.29}], "angles_degrees": {"C–Sn–C": [110], "C–Sn–H": [109]}, "centre's_charge_e": {"intrinsic": 1.03, "Bader": 1.55}, "dipole_moment_D": 0.58, "highest_filled_level_eV": -7.83, "orbital_gap_eV": 7.56, "zero_point_energy_kJ_per_mol": 300.8, "entropy_at_298_K_J_per_mol_K": 370, "strongest_harmonic_infrared_bands_[cm⁻¹,km/mol]": [[513, 147], [765, 155], [787, 101], [1889, 217], [3155, 43]], "atoms_Å": "Sn 0.000 0.000 0.000; H -1.042 -1.278 0.495; C 1.783 -0.826 -0.864; H 2.446 -0.023 -1.187; H 1.535 -1.443 -1.728; H 2.308 -1.441 -0.134; C -1.004 1.217 -1.455; H -1.919 1.633 -1.033; H -0.357 2.038 -1.764; H -1.262 0.625 -2.333; C 0.515 1.197 1.705; H -0.380 1.625 2.156; H 1.028 0.592 2.452; H 1.176 2.009 1.400"}}, {"species": "SnHMe2", "name": "hydridodimethyltin", "formula": "C2H7Sn", "spin": "doublet", "⟨S²⟩_in_ωB97M-V": 0.751, "starts_relaxed": {"by the learned potential": 16, "by DFT, until clearly higher": 1}, "in_PBE0-D3(BJ)": {"bonds_to_the_centre": [{"ligand": "H", "count": 1, "distances_Å": {"Sn–H": 1.733}, "bond_order": 0.93, "relaxed_force_constant_N_per_m": 195, "ligand's_intrinsic_charge_e": -0.15}, {"ligand": "Me", "count": 2, "distances_Å": {"Sn–C": 2.16}, "bond_order": 0.92, "relaxed_force_constant_N_per_m": 197, "ligand's_intrinsic_charge_e": -0.26}], "angles_degrees": {"C–Sn–C": [109], "C–Sn–H": [109]}, "centre's_charge_e": {"intrinsic": 0.68, "Bader": 1.09}, "centre's_intrinsic_spin_population": 0.85, "dipole_moment_D": 0.76, "highest_filled_level_eV": -5.52, "orbital_gap_eV": 2.99, "zero_point_energy_kJ_per_mol": 203.4, "entropy_at_298_K_J_per_mol_K": 338, "strongest_harmonic_infrared_bands_[cm⁻¹,km/mol]": [[499, 54], [762, 47], [773, 65], [788, 33], [1826, 240]], "atoms_Å": "Sn 0.000 0.000 0.000; H 1.538 0.711 -0.363; C -1.110 1.367 1.251; H -0.561 1.576 2.167; H -1.261 2.299 0.703; H -2.080 0.940 1.502; C -1.084 -0.280 -1.848; H -2.054 -0.735 -1.650; H -1.235 0.695 -2.315; H -0.520 -0.918 -2.526"}}, {"species": "Me", "name": "methyl radical", "formula": "CH3", "smiles": "[CH3]", "spin": "doublet", "⟨S²⟩_in_ωB97M-V": 0.753}], "run_times": ["search over shapes, conformers and spins, with the learned potential OrbMol-v2, 3 runs (4 to 14 atoms): 14 to 50 s each on 4 vCPUs (AMD EPYC).", "PBE0-D3(BJ) relaxations and vibrations, in the DFT code, 3 runs (4 to 14 atoms): 14 to 156 s each on 4 vCPUs (AMD EPYC, Intel Xeon).", "single points in four functionals, with PBE0's charges and bond orders, in the DFT code, 3 runs (4 to 14 atoms): 15 to 93 s each on 4 vCPUs (AMD EPYC).", "PBE0 single points without and with spin–orbit coupling, in the DFT code, 3 runs (4 to 14 atoms): 3 to 16 s each on 4 vCPUs (AMD EPYC).", "CCSD(T) in a triple-zeta basis, and MP2 in a quadruple-zeta one, in the DFT code (14 atoms): 51 s on 16 vCPUs (AMD EPYC).", "CCSD(T) in a triple-zeta basis, and MP2 in a quadruple-zeta one, in the DFT code (10 atoms): 115 s on 8 vCPUs (AMD EPYC).", "CCSD(T) in a triple-zeta basis, and MP2 in a quadruple-zeta one, in the DFT code (4 atoms): 4 s on 4 vCPUs (AMD EPYC).", "PBE0-D3(BJ) single points of the two unrelaxed fragments, in the DFT code (10 atoms): 6 s on 4 vCPUs (AMD EPYC)."]}